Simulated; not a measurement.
{"material": "amorphous Si₈₅Sr₁₅ oxide", "family": "silicate glasses and oxynitrides", "design": {"base": "Si", "second": "Sr", "second_percent": 15, "third": null, "third_percent": 0, "fourth": null, "fourth_percent": 0, "nitrogen": 0}, "nominal_atomic_percent": {"O": 64.91, "Si": 29.82, "Sr": 5.26}, "method": "One cell of this glass, which learned potentials quenched from the melt and DFT then relaxed. One cell's values scatter about the glass's. Springs kept the hot anions from pairing. So fast a quench leaves more disorder than a real glass has, and the composition may really crystallise or unmix. VASP then calculated the cells in r²SCAN+rVV10 at one k-point, without spin. A cell counts as relaxed if no force is over 0.15 eV/Å. A learned potential proposes how the ions follow a strain or a field, and directions in which it slides are pinned. That can leave one cell's modulus a fifth too high. The moduli are Voigt's averages, an upper bound. Neighbours are counted within 1.32 times the cation's usual distance to its three nearest anions, and their means are over the cations. The mean bond length averages each kind of bond's median. The formation energy is from the elements' crystals and molecules, whose runs had their own cutoff and k-meshes, with no correction. The electrons' responses are plain r²SCAN's. The spectrum is of independent electrons on a finer mesh, with the empty bands raised by HSE06's shift. Tauc's line is fitted where α is 30,000 to 200,000 per cm, and no gap is given where it ends well below the cells' lowest transitions. The index is at 633 nm, from ε∞ in a finite field, with that spectrum's dispersion.", "check_against_measurements": {"summary": "Against measurements on dense films and bulk glasses of oxides and oxynitrides, this method's mean error, and its root-mean-square error in a change, were: density 1% low and 5% (45 cases); Young's modulus 18% low and 21% (29 cases); index 1% high and 3% (34 cases); dielectric constant κ 3% low and 37% (76 cases); Tauc gap 13% low and 23% (31 cases, and 1 with no value). Over amorphous materials of all sorts, they were 1% high and 2% for 50 bond lengths, and 1% high and 13% for 53 coordination numbers. No formation energy or thermal conductivity was compared.", "properties": {"density": {"bar": "met", "least_change_taken_as_resolved": "12%"}, "Young's modulus": {"bar": "missed, with an error in a change of 21% (23% among films), against a bar of 11% and 64% for predicting no change", "least_change_taken_as_resolved": "26%"}, "refractive index": {"bar": "missed, with an error in a change of 4.1% among films, against a bar of 3.5% and 19% for predicting no change", "least_change_taken_as_resolved": "7%"}, "dielectric constant κ": {"bar": "missed, with an error in a change of 37% (45% among films), against a bar of 15% and 90% for predicting no change", "least_change_taken_as_resolved": "57%"}, "Tauc gap": {"bar": "missed, with an error in a change of 23%, against a bar of 9% and 39% for predicting no change", "least_change_taken_as_resolved": "26%"}, "mean bond length": {"bar": "missed, with an error in a change of 2.7% among films, against a bar of 2% and 22% for predicting no change", "least_change_taken_as_resolved": "4%"}, "mean coordination number": {"bar": "missed, with an error in a change of 13% (15% among films), against a bar of 10% and 69% for predicting no change", "least_change_taken_as_resolved": "17%"}}}, "atoms_in_the_cell": {"O": 66, "Si": 30, "Sr": 6}, "density_g_per_cm3": 2.7, "youngs_modulus_gpa": 58.713, "mean_coordination": 4.639, "mean_bond_length_angstrom": 1.93, "formation_energy_ev_per_atom": -3.051, "static_dielectric_constant": 5.964, "refractive_index": 1.526, "tauc_gap_ev": 6.919, "bulk_modulus_gpa": 40.774, "shear_modulus_gpa": 23.298, "electronic_dielectric_constant": 2.301, "hse06_gap_between_levels_at_gamma_ev": 5.411, "failures": [], "structure_from_the_learned_potential": {"cubic_cell_side_angstrom": 11.49, "positions_angstrom": {"O": [[9.651, 1.426, 11.212], [0.813, 0.926, 7.365], [3.86, 9.961, 3.122], [1.223, 9.377, 2.689], [3.13, 5.702, 7.639], [10.464, 6.521, 9.664], [9.278, 8.627, 10.74], [8.795, 10.871, 0.964], [5.732, 7.192, 1.197], [8.372, 6.159, 11.153], [8.002, 8.58, 1.42], [4.583, 5.012, 2.319], [7.63, 0.088, 5.582], [4.226, 0.564, 0.518], [3.195, 0.943, 8.49], [0.896, 7.282, 1.15], [6.976, 1.024, 11.139], [4.213, 9.475, 5.374], [0.48, 8.699, 9.569], [8.307, 1.607, 1.927], [9.74, 10.239, 4.46], [3.782, 2.442, 2.311], [11.267, 7.13, 3.563], [4.827, 8.091, 7.463], [9.056, 3.818, 10.091], [8.017, 2.658, 5.909], [9.238, 6.112, 6.659], [3.792, 7.501, 2.996], [10.311, 8.812, 1.949], [7.417, 8.072, 6.336], [10.537, 3.551, 5.388], [3.377, 6.461, 0.555], [2.928, 1.774, 5.962], [1.964, 3.248, 7.938], [6.45, 6.094, 7.219], [3.061, 9.709, 0.689], [1.279, 5.344, 5.75], [5.278, 7.316, 4.925], [1.404, 4.726, 0.964], [2.937, 9.93, 7.755], [6.78, 1.348, 7.887], [2.146, 2.201, 0.329], [8.754, 3.637, 3.524], [0.725, 6.678, 7.859], [8.072, 4.067, 1.069], [9.675, 1.298, 4.387], [3.902, 4.186, 9.604], [1.525, 6.346, 10.286], [0.009, 3.231, 10.79], [2.439, 7.818, 6.276], [11.037, 10.21, 0.096], [4.454, 3.459, 7.157], [5.725, 9.754, 0.589], [6.279, 3.096, 2.796], [6.123, 8.894, 3.176], [2.167, 0.241, 2.133], [9.898, 0.232, 6.759], [10.77, 10.995, 9.066], [1.683, 10.898, 9.978], [0.143, 2.702, 2.006], [10.385, 2.094, 8.692], [8.071, 7.298, 8.833], [4.282, 10.479, 9.953], [4.249, 3.639, 4.514], [6.51, 4.443, 10.398], [5.576, 1.653, 5.536]], "Si": [[0.877, 3.178, 0.683], [3.577, 8.878, 6.713], [7.818, 3.098, 2.317], [2.205, 1.709, 7.413], [9.24, 2.822, 4.865], [5.877, 7.413, 6.387], [10.814, 0.674, 7.97], [4.33, 2.615, 5.767], [3.083, 1.372, 1.347], [6.418, 8.66, 1.585], [1.785, 6.188, 0.38], [9.045, 7.174, 10.119], [2.583, 10.114, 2.208], [9.422, 9.391, 0.691], [9.223, 11.471, 5.298], [6.992, 1.41, 6.346], [7.991, 6.797, 7.28], [4.38, 6.539, 1.855], [10.111, 2.602, 10.232], [4.752, 3.549, 2.98], [0.207, 10.2, 10.129], [0.445, 7.13, 9.37], [8.278, 0.846, 0.459], [1.912, 6.368, 6.748], [4.377, 10.481, 0.09], [7.939, 4.586, 11.038], [3.0, 10.903, 9.042], [3.339, 4.162, 8.141], [4.624, 8.661, 3.942], [0.222, 8.098, 2.395]], "Sr": [[0.281, 4.73, 3.695], [8.897, 8.119, 4.086], [5.137, 6.229, 9.732], [10.853, 4.528, 7.445], [5.573, 2.193, 9.67], [10.891, 0.323, 2.4]]}}, "structure_relaxed_by_dft": {"cubic_cell_side_angstrom": 11.423, "positions_angstrom": {"O": [[9.57, 1.417, 11.142], [0.796, 0.914, 7.317], [3.854, 9.952, 3.12], [1.245, 9.287, 2.686], [3.122, 5.71, 7.606], [10.409, 6.487, 9.562], [9.245, 8.592, 10.651], [8.735, 10.793, 0.96], [5.713, 7.155, 1.178], [8.372, 6.128, 11.134], [7.988, 8.498, 1.403], [4.531, 5.002, 2.306], [7.548, 0.054, 5.548], [4.222, 0.585, 0.557], [3.184, 0.986, 8.439], [0.888, 7.243, 1.083], [6.892, 1.024, 11.098], [4.256, 9.477, 5.363], [0.544, 8.651, 9.542], [8.247, 1.578, 1.941], [9.653, 10.129, 4.399], [3.683, 2.46, 2.343], [11.234, 7.022, 3.525], [4.809, 8.055, 7.442], [8.966, 3.8, 10.011], [7.983, 2.612, 5.919], [9.186, 6.027, 6.614], [3.759, 7.5, 2.959], [10.27, 8.737, 1.943], [7.38, 7.997, 6.294], [10.513, 3.492, 5.37], [3.366, 6.439, 0.519], [2.877, 1.803, 5.912], [1.91, 3.267, 7.903], [6.388, 6.017, 7.163], [3.082, 9.646, 0.681], [1.332, 5.301, 5.683], [5.217, 7.269, 4.892], [1.399, 4.689, 0.949], [2.916, 9.895, 7.725], [6.718, 1.297, 7.875], [2.133, 2.183, 0.283], [8.68, 3.616, 3.54], [0.722, 6.69, 7.751], [8.021, 4.035, 1.076], [9.604, 1.261, 4.366], [3.828, 4.198, 9.606], [1.526, 6.262, 10.17], [11.414, 3.225, 10.687], [2.455, 7.808, 6.189], [10.999, 10.163, 0.126], [4.41, 3.439, 7.168], [5.739, 9.715, 0.58], [6.21, 3.068, 2.775], [6.114, 8.848, 3.164], [2.125, 0.236, 2.107], [9.826, 0.16, 6.71], [10.712, 10.91, 9.024], [1.695, 10.881, 9.95], [0.126, 2.658, 1.963], [10.284, 2.066, 8.614], [7.989, 7.205, 8.795], [4.295, 10.463, 9.894], [4.23, 3.676, 4.524], [6.446, 4.468, 10.352], [5.531, 1.655, 5.517]], "Si": [[0.861, 3.15, 0.642], [3.579, 8.865, 6.676], [7.758, 3.068, 2.325], [2.166, 1.73, 7.37], [9.194, 2.783, 4.862], [5.835, 7.357, 6.349], [10.728, 0.64, 7.912], [4.296, 2.626, 5.757], [3.043, 1.378, 1.346], [6.411, 8.612, 1.577], [1.781, 6.138, 0.335], [8.998, 7.13, 10.057], [2.579, 10.054, 2.193], [9.386, 9.326, 0.687], [9.136, 11.355, 5.25], [6.937, 1.374, 6.333], [7.935, 6.709, 7.236], [4.351, 6.524, 1.831], [10.021, 2.584, 10.152], [4.696, 3.549, 2.98], [0.236, 10.149, 10.092], [0.459, 7.094, 9.278], [8.206, 0.83, 0.467], [1.928, 6.36, 6.668], [4.392, 10.449, 0.097], [7.88, 4.576, 10.988], [3.002, 10.882, 9.0], [3.293, 4.172, 8.133], [4.615, 8.645, 3.925], [0.245, 8.017, 2.37]], "Sr": [[0.342, 4.635, 3.659], [8.868, 7.978, 4.046], [5.072, 6.246, 9.688], [10.827, 4.493, 7.412], [5.527, 2.225, 9.623], [10.822, 0.288, 2.392]]}}, "run_times": ["melt and quench on the learned potential PET-MAD-S 1.6 (with VASP's single points, to correct its pressure), 6 runs (100 to 102 atoms): 4,332 to 8,133 s each on 4 vCPUs (AMD EPYC, Intel Xeon).", "r²SCAN+rVV10 relaxation in VASP, 6 runs (100 to 102 atoms): 266 to 2,433 s each on 16 vCPUs (AMD EPYC, Intel Xeon).", "r²SCAN response to a field in VASP, 4 runs (100 to 102 atoms): 1,033 to 1,884 s each on 16 vCPUs (AMD EPYC).", "r²SCAN+rVV10 force constants in VASP, 4 runs (100 to 102 atoms): 452 to 1,139 s each on 16 vCPUs (AMD EPYC).", "r²SCAN+rVV10 elastic constants in VASP, 6 runs (100 to 102 atoms): 697 to 1,323 s each on 16 vCPUs (AMD EPYC, Intel Xeon).", "HSE06 levels in VASP, 4 runs (100 to 102 atoms): 148 to 226 s each on 16 vCPUs (AMD EPYC).", "r²SCAN optical spectrum in VASP, 4 runs (100 to 102 atoms): 473 to 720 s each on 16 vCPUs (AMD EPYC, Intel Xeon)."]}